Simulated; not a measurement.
{"formula": "K3Mo(PO4)2", "space_group": "P-3m1", "property": "altermagnetism and spin splitting", "method": {"name": "r²SCAN+U (U = 2.7 eV on Mo)", "program": "dft", "known_error": "Its classing of a given order agreed with a second analysis for all 137 antiferromagnets in our tests, so it is as sure as the calculated order and structure."}, "notes": ["These values belong to the calculated collinear order, which may well not be the real one, and another order would have others.", "The remaining notes are on the crystal's structure and ground state.", "The gap in r²SCAN+U may be too narrow, but a U on Mo or W can also open a gap in a crystal that is really a metal.", "r²SCAN+U can choose the wrong magnetic order, or give one to a crystal that really has none."], "caution": "The crystal's structure or ground state is in some doubt; see the notes after the results.", "values": {"is_altermagnet": false, "largest_spin_moment_within_a_sphere_μB": 1.77}, "structure": {"cell": {"a": 5.499, "c": 7.501}, "sites": [["K", "1a", 0, 0, 0], ["K", "2d", "1/3", "2/3", 0.2779], ["Mo", "1b", 0, 0, 0.5], ["P", "2d", "1/3", "2/3", 0.7372], ["O", "2d", "1/3", "2/3", 0.9374], ["O", "6i", 0.1803, 0.8197, 0.6659]], "relaxed_in": "r²SCAN+U (U = 2.7 eV on Mo)", "starting_structure": "a calculated one from the Alexandria database"}, "ground_state": {"method": "r²SCAN+U", "program": "dft", "energy_above_hull_meV_per_atom": 0, "magnetic_order": "antiferromagnetic"}, "notes_on_the_results": {"notes": ["In the calculated order, spins are opposed in 2/3 of the Mo–Mo pairs at 5.50 Å and in all at 7.50 Å. The real crystal's pattern can be another.", "It isn't an altermagnet, since a translation takes one spin's atoms to the other's, which makes the two spins' bands the same at every k-point. None of the orders that were searched is one.", "The remaining notes are on the crystal's structure and ground state.", "A non-collinear magnetic order, of which none was calculated, is likely to be lower."]}}